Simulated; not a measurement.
{"formula": "SrGa2Se2S2", "space_group": "Cccm", "property": "Seebeck coefficient against doping and temperature", "of": {"carriers": "electrons"}, "method": {"name": "Boltzmann equation at a constant relaxation time, on r²SCAN's bands with spin–orbit coupling and without rVV10", "program": "The DFT code and BoltzTraP2 26.3.1", "known_error": "In our only tests with gaps over 1 eV in r²SCAN, on three oxides and TiCoSb, whose gaps reach 2.2 eV, it fell short of all 14 measured coefficients, typically by a third. Our checks add no k-points between the lines that a note describes, so a value can occasionally be off by several times what they show, above all where many bands cross near an edge, as in a supercell."}, "notes": ["Each mass is that of one parabolic band with as many electrons and the same conductivity or Seebeck coefficient.", "The values without an axis are for grains of all orientations side by side.", "While one sign of carrier conducts, the coefficient depends on how the relaxation time changes with energy, and not on its length. The second set of values has scattering in proportion to the density of states, which in doped crystals missed measurements by more, nearly always falling short, and sometimes had the wrong sign.", "Doping only moves the Fermi level in the static crystal's bands, which is crude at 10²¹ per cm³. Phonon drag and polarons are left out, and whether the crystal can be so doped or so heated isn't calculated.", "The remaining notes are on the crystal's structure and ground state.", "The gap in r²SCAN+rVV10 is typically 20 to 30% too narrow, by our tests."], "structure": {"cell": {"a": 6.145, "b": 10.638, "c": 10.711}, "sites": [["Sr", "4a", 0, 0, 0.25], ["Ga", "8l", 0.0061, 0.2637, 0], ["Se", "8k", 0.25, 0.25, 0.3296], ["S", "8l", 0.2292, 0.0873, 0]], "relaxed_in": "r²SCAN+rVV10", "starting_structure": "a calculated one, made by putting other elements into a structure from the Materials Project or the Crystallography Open Database and relaxing it with the learned potential PET-OMat"}, "values": {"net_doping_per_cm3": [1e+18, 1e+19, 1e+20, 1e+21], "seebeck_coefficient_microvolt_per_K": {"300 K": [-389, -200, -70, -35], "600 K": [-495, -301, -146, -61], "900 K": [-576, -380, -208, -88]}, "seebeck_coefficient_with_scattering_by_density_of_states_microvolt_per_K": {"300 K": [-342, -157, -26, 22], "600 K": [-426, -232, -64, 20], "900 K": [-481, -285, -105, 8]}, "seebeck_coefficient_by_axis_microvolt_per_K": {"a": {"300 K": [-389, -200, -75, -33], "600 K": [-502, -309, -159, -55], "900 K": [-587, -392, -219, -86]}, "b": {"300 K": [-387, -198, -65, -14], "600 K": [-485, -291, -130, -38], "900 K": [-554, -358, -182, -67]}, "c": {"300 K": [-390, -200, -68, -46], "600 K": [-493, -299, -142, -77], "900 K": [-574, -379, -207, -99]}}, "conductivity_over_relaxation_time_1e18_per_ohm_m_s": {"300 K": [0.064, 0.63, 5.8, 44], "600 K": [0.06, 0.6, 5.7, 40], "900 K": [0.055, 0.55, 5.1, 35]}, "conductivity_over_relaxation_time_by_axis_1e18_per_ohm_m_s": {"a": {"300 K": [0.073, 0.73, 6.7, 64], "600 K": [0.071, 0.71, 6.9, 56], "900 K": [0.068, 0.67, 6.6, 48]}, "b": {"300 K": [0.042, 0.42, 3.7, 18], "600 K": [0.039, 0.38, 3.4, 16], "900 K": [0.033, 0.32, 2.9, 15]}, "c": {"300 K": [0.076, 0.75, 7.0, 50], "600 K": [0.072, 0.71, 6.6, 47], "900 K": [0.065, 0.64, 6.0, 43]}}, "fermi_level_above_the_conduction_band_bottom_eV": {"300 K": [-0.05, 0.02, 0.16, 0.44], "600 K": [-0.16, -0.04, 0.14, 0.42], "900 K": [-0.3, -0.12, 0.09, 0.39]}, "conductivity_mass_in_electron_masses": {"300 K": [0.44, 0.45, 0.49, 0.64], "600 K": [0.47, 0.47, 0.5, 0.71], "900 K": [0.51, 0.52, 0.55, 0.8]}, "seebeck_mass_in_electron_masses": {"300 K": [0.44, 0.45, 0.52, 1.2], "600 K": [0.5, 0.51, 0.63, 1.0], "900 K": [0.63, 0.64, 0.74, 1.0]}, "highest_power_factor_over_relaxation_time_1e10_W_per_m_K2_s": {"300 K": null, "600 K": 18, "900 K": 31}, "doping_at_that_power_factor_per_cm3": {"300 K": null, "600 K": 5e+20, "900 K": 5e+20}, "seebeck_coefficient_at_that_power_factor_microvolt_per_K": {"300 K": null, "600 K": -90, "900 K": -123}, "with_a_coefficient_of_at_least_100_microvolt_per_K": {"highest_power_factor_over_relaxation_time_1e10_W_per_m_K2_s": {"300 K": 2.8, "600 K": 18}, "doping_at_that_power_factor_per_cm3": {"300 K": 3e+19, "600 K": 3e+20}, "seebeck_coefficient_at_that_power_factor_microvolt_per_K": {"300 K": -132, "600 K": -101}}, "gap_of_these_bands_eV": 2.58}, "ground_state": {"method": "r²SCAN+rVV10", "program": "dft", "energy_above_hull_meV_per_atom": 15, "magnetic_order": "none"}, "notes_on_the_results": {"notes": ["The bands have a gap of 2.58 eV, against a gap of 2.60 eV without spin–orbit coupling.", "Within 0.3 eV of their bottom, the conduction bands have minima at the zone-boundary point k = (0, 1, 0) (one valley) and at a point near k = (0.54, 0.01, 0) (2 valleys, 0.21 eV higher). Here k is in the reciprocal axes of the conventional cell. Valleys with a barrier of under 15 meV between them count as one. Where two bands cross, the interpolation can make the crossing look like a valley.", "The sums count the calculated bands' states within 1.2 eV of the band edges, with BoltzTraP2's limit on the Fermi function's argument (fd._FD_XMAX) set to 60. For the second set, our script finds the mean squared velocity at each energy in bins of 0.005 meV, on up to eight randomly shifted k-meshes.", "BoltzTraP2 interpolated the bands from 482 k-points that symmetry leaves distinct, and misses further points near the edges by about 1 meV. The crystal's lattice planes lie up to 10.7 Å apart, so each k-point near a band edge was put on a line of 12 across the zone, at right angles to those planes. As a check, the sums were repeated with lines of half as many, and with a Fourier series that is smoother from one line to the next, each time with other random shifts. That changes the given tables of Seebeck coefficients and conductivities by 5% or less, with a coefficient's size taken as at least 86 μV/K and at most 500. Any that it changes by over 5%, or doesn't give, is null, as is an axis's coefficient wherever its conductivity is. So is any mass or power factor that rests on one, or itself changes by over 10%, or whose best doping isn't settled.", "The highest power factor is sought among the dopings of 10¹⁷ to 10²¹ per cm³ that give the coefficient the carriers' own sign, and leave the Fermi level within 0.5 eV of the gap. At 600 K its coefficient is under 100 μV/K in size, so the carriers' own conduction of heat would leave a poor thermoelectric."]}, "run_times": {"this_property": ["r²SCAN single point, 2 runs (14 atoms): 15 s (32 k-points) and 18 s (108 k-points) on 4 vCPUs (AMD EPYC).", "r²SCAN single point with band energies (14 atoms, 32 k-points, bands at 55 k-points): 15 s on 16 vCPUs (AMD EPYC).", "r²SCAN single point with band energies (14 atoms, 32 k-points, bands at 11 k-points): 13 s on 4 vCPUs (AMD EPYC).", "r²SCAN+SOC single point with band energies, 3 runs (14 atoms, 32 k-points): from 24 s (bands at 26 k-points) to 1.8 min (bands at 93 k-points) on 16 vCPUs (Intel Xeon), summing to 3.7 min.", "r²SCAN+SOC single point with band energies, 2 runs (14 atoms, 32 k-points): 2.7 min (bands at 145 k-points) and 3.0 min (bands at 146 k-points) on 16 vCPUs (Intel Xeon).", "BoltzTraP2, band interpolation and Boltzmann transport, 3 runs (14 atoms, 12 bands): from 17 s to 20 s (both of those: 482 irreducible k-points) on 4 vCPUs (Intel Xeon), summing to 56 s.", "BoltzTraP2, band interpolation and search for valleys (14 atoms, 12 bands, 197 irreducible k-points): 3 s on 4 vCPUs (AMD EPYC).", "Together these used 2.7 vCPU-hours."]}}